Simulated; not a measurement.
{"formula": "Cs2TlGaCl6", "space_group": "Fm-3m", "property": "electric field gradients and quadrupole couplings", "method": {"name": "r²SCAN+rVV10", "program": "dft", "known_error": "In our tests on 74 crystals, 83 quadrupole couplings of various elements lay typically 10% from the measured ones, and within 25% four times in five, though small ones can be far off."}, "notes": ["The gradients are for atoms at rest. Vzz is the tensor's principal value of largest size. A coupling is the size of eQVzz/h, for the isotope's tabulated quadrupole moment Q (Stone, IAEA, INDC(NDS)-0833, 2021).", "Spin–orbit coupling is left out, which can move the gradients at and beside Tl. In our tests it moved some heavy elements' by next to nothing, and Bi's in Bi₂Se₃ by over half.", "The remaining notes are on the crystal's structure and ground state.", "Without spin–orbit coupling, the gap in r²SCAN+rVV10 of a halide of Tl or Pb is typically about 10% too narrow."], "structure": {"cell": {"a": 10.703}, "sites": [["Cs", "8c", 0.25, 0.25, 0.25], ["Tl", "4a", 0, 0, 0], ["Ga", "4b", 0.5, 0.5, 0.5], ["Cl", "24e", 0.2785, 0, 0]], "relaxed_in": "r²SCAN+rVV10", "starting_structure": "a calculated one from the Open Quantum Materials Database"}, "values": {"sites": {"Cs": {"Vzz_1e21_V_per_m2": 0.0}, "Tl": {"Vzz_1e21_V_per_m2": 0.0}, "Ga": {"Vzz_1e21_V_per_m2": 0.0}, "Cl": {"Vzz_1e21_V_per_m2": 13.5, "asymmetry": 0.0, "Vzz_axis": "along ⟨100⟩ (towards a neighbouring Ga)", "isotope": "35Cl", "quadrupole_coupling_size_MHz": 26.7, "highest_NQR_line_MHz": 13.4}}}, "ground_state": {"method": "r²SCAN+rVV10", "program": "dft", "energy_above_hull_meV_per_atom": 31, "magnetic_order": "none"}, "notes_on_the_results": {"notes": ["Among the atoms of Cl, Vzz lies along 3 different directions.", "By Löwdin's projections, Cl's p orbital along the axis of Vzz holds 1.64 electrons, and the two across it 1.89 each on average. These counts move charge from anions to cations, so they compare only between sites with like neighbours, and to about 0.03 electron. In our tests such counts followed large changes of a gradient, but not always those of about 10%."]}, "run_times": {"this_property": ["r²SCAN+rVV10 single point with electric field gradients (10 atoms, 5×5×5 k-mesh): 17 s on 4 vCPUs (Intel Xeon).", "r²SCAN+rVV10 single point (10 atoms, 5×5×5 k-mesh): 17 s on 4 vCPUs (Intel Xeon).", "Together these used 2.3 vCPU-minutes."]}}